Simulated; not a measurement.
{"formula": "Ba2Sr2Sb2S", "space_group": "I4/mmm", "property": "spin–orbit splittings at the band edges", "method": {"name": "r²SCAN with spin–orbit coupling", "program": "dft", "known_error": "In our tests on 11 semiconductors with no atom heavier than tellurium, r²SCAN's split-off energies were typically 5% under the measured ones (in Carrier and Wei, arXiv:cond-mat/0403409), while its gaps are usually too narrow, and its spin splittings have had only one test against measurement (Sakano et al., arXiv:1205.3005)."}, "notes": ["The bands, and so the gap, were made self-consistent with spin–orbit coupling, with no atom moved.", "The crystal has an inversion, which with time reversal keeps every level twofold, so no band's spins are split.", "Coordinates of k are in the reciprocal axes of the conventional cell.", "The remaining notes are on the crystal's structure and ground state.", "Without spin–orbit coupling, a narrow gap in r²SCAN+rVV10 of a compound of Sb, Te, Hg or Tl can be too wide as well as too narrow.", "With spin–orbit coupling a gap in r²SCAN+rVV10 is usually too narrow, so it needn't be nearer the real one than the gap without."], "structure": {"cell": {"a": 5.478, "c": 18.052}, "sites": [["Ba", "4e", 0, 0, 0.1763], ["Sr", "4c", 0, 0.5, 0], ["Sb", "4e", 0, 0, 0.3702], ["S", "2a", 0, 0, 0]], "relaxed_in": "r²SCAN+rVV10", "starting_structure": "a calculated one from the Alexandria database"}, "values": {"r²SCAN_gap_without_the_coupling_eV": 0.93, "r²SCAN_gap_with_the_coupling_eV": 0.82, "valence_top_at": "Γ", "conduction_bottom_at": "zone-boundary point k = (0, 0, 1)", "valence_spin_splitting_meV": 0, "valence_spin_splitting_coefficient_α_eV_Å": 0, "conduction_spin_splitting_meV": 0, "conduction_spin_splitting_coefficient_α_eV_Å": 0}, "ground_state": {"method": "r²SCAN+rVV10", "program": "dft", "energy_above_hull_meV_per_atom": 45, "magnetic_order": "none"}, "notes_on_the_results": {"notes": ["Without the coupling, neither edge is a threefold level that lies clear of the other bands, so no split-off energy is given."]}, "run_times": {"this_property": ["r²SCAN single point, 2 runs (7 atoms): 10 s (36 k-points) and 10 s (147 k-points) on 4 vCPUs (AMD EPYC).", "r²SCAN single point with band energies, 4 runs (7 atoms, 100 k-points): from 9 s (bands at 15 k-points) to 16 s (bands at 59 k-points) on 4 vCPUs (AMD EPYC), summing to 45 s.", "r²SCAN+SOC single point with band energies (7 atoms, 75 k-points, with a search for the band edges over many further k-points): 12 s on 16 vCPUs (AMD EPYC).", "Together these used 7.5 vCPU-minutes."]}}